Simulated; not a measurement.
{"series": "Core levels after adsorption of C6H6 on Ru(0001)", "what_changes": "how the surface is ended", "about": "These values are gathered from the members' own records, and the series may have further members that aren't given here. A pair of members is compared in the methods that have both. The methods disagree on it if two put it in opposite orders, each by more than any stated margin, and it's otherwise too close to tell if one is within that margin. Signs are counted likewise. A percentage is null where the mean size is within the margin. Agreement between methods doesn't show that they're right.", "quantities": [{"quantity": "C 1s binding energy from the Fermi level, in eV", "methods_and_checks": ["Plane-wave PAW DFT in VASP 6.6.1, as the difference of total energies with and without a core hole, corrected on a surface for the hole's periodic images. Each functional takes the same structure, which r²SCAN+rVV10 in our DFT code relaxed, mostly from a learned potential's proposal. Each element's binding energies are tied to one measured line, so the functionals' agreement on their size shows little, and it's their changes between members that test them. The runs have a frozen core, and on our test molecules r²SCAN's 2p shifts of Al, Si, P and S were on average 6 to 7% larger than all-electron PySCF's, by up to 0.6 eV, and some metals' were off by as large a share or more. A small shift whose initial- and final-state parts nearly cancel can be off by a larger one. A member with unlike atoms of an element gives the sort that its note names. Unless the quantity names an element, that atom can be of another element from one member to the next, as the one that binds comes first. Outside metals each face has its own zero, its vacuum level, so a change of binding energy between faces includes that of their potentials, and spectra wouldn't show it as it stands. Members can differ in their site and coverage, and their own records have the known errors."], "members": [{"member": "bare Ru(0001)", "note": "1s of C in C6H6, bonded to H and 2 C, and to Ru of the surface; its sort is unchecked against measurements", "r²SCAN": 284.24, "RPBE": 284.23, "PBEsol": 284.31}, {"member": "Ru(0001), with a quarter layer of O in hcp hollows (2×2)", "note": "1s of C in C6H6, bonded to H and 2 C, and to Ru of the surface; its sort is unchecked against measurements", "r²SCAN": 284.15, "RPBE": 284.16, "PBEsol": 284.24}], "agreement": {"margin": 0.1, "all methods": {"on_each_member's_sign": {"agree": 2, "disagree": 0}, "on_each_pair's_order": {"agree": 0, "disagree": 0, "too_close_to_tell": 1}}, "RPBE against r²SCAN": {"on_each_member's_sign": {"agree": 2, "disagree": 0}, "on_each_pair's_order": {"agree": 0, "disagree": 0, "too_close_to_tell": 1}, "mean_difference": 0.0, "mean_absolute_difference_as_percent_of_the_mean_size": 0.0, "mean_absolute_difference_in_changes_between_members_as_percent_of_their_mean_size": null}, "PBEsol against r²SCAN": {"on_each_member's_sign": {"agree": 2, "disagree": 0}, "on_each_pair's_order": {"agree": 0, "disagree": 0, "too_close_to_tell": 1}, "mean_difference": 0.08, "mean_absolute_difference_as_percent_of_the_mean_size": 0.0, "mean_absolute_difference_in_changes_between_members_as_percent_of_their_mean_size": null}}}, {"quantity": "shift from free C6H6's C bonded to H and 2 C, in eV", "methods_and_checks": ["Plane-wave PAW DFT in VASP 6.6.1, as the difference of total energies with and without a core hole, corrected on a surface for the hole's periodic images. Each functional takes the same structure, which r²SCAN+rVV10 in our DFT code relaxed, mostly from a learned potential's proposal. Each element's binding energies are tied to one measured line, so the functionals' agreement on their size shows little, and it's their changes between members that test them. The runs have a frozen core, and on our test molecules r²SCAN's 2p shifts of Al, Si, P and S were on average 6 to 7% larger than all-electron PySCF's, by up to 0.6 eV, and some metals' were off by as large a share or more. A small shift whose initial- and final-state parts nearly cancel can be off by a larger one. A member with unlike atoms of an element gives the sort that its note names. Unless the quantity names an element, that atom can be of another element from one member to the next, as the one that binds comes first. Outside metals each face has its own zero, its vacuum level, so a change of binding energy between faces includes that of their potentials, and spectra wouldn't show it as it stands. Members can differ in their site and coverage, and their own records have the known errors."], "members": [{"member": "bare Ru(0001)", "note": "1s of C in C6H6, bonded to H and 2 C, and to Ru of the surface; counted from free C6H6's C bonded to H and 2 C; its sort is unchecked against measurements", "r²SCAN": -1.03, "RPBE": -1.13, "PBEsol": -0.92}, {"member": "Ru(0001), with a quarter layer of O in hcp hollows (2×2)", "note": "1s of C in C6H6, bonded to H and 2 C, and to Ru of the surface; counted from free C6H6's C bonded to H and 2 C; its sort is unchecked against measurements", "r²SCAN": -0.96, "RPBE": -1.05, "PBEsol": -0.86}], "agreement": {"margin": 0.1, "all methods": {"on_each_member's_sign": {"agree": 2, "disagree": 0}, "on_each_pair's_order": {"agree": 0, "disagree": 0, "too_close_to_tell": 1}}, "RPBE against r²SCAN": {"on_each_member's_sign": {"agree": 2, "disagree": 0}, "on_each_pair's_order": {"agree": 0, "disagree": 0, "too_close_to_tell": 1}, "mean_difference": -0.095, "mean_absolute_difference_as_percent_of_the_mean_size": 9.5, "mean_absolute_difference_in_changes_between_members_as_percent_of_their_mean_size": null}, "PBEsol against r²SCAN": {"on_each_member's_sign": {"agree": 2, "disagree": 0}, "on_each_pair's_order": {"agree": 0, "disagree": 0, "too_close_to_tell": 1}, "mean_difference": 0.105, "mean_absolute_difference_as_percent_of_the_mean_size": 10.6, "mean_absolute_difference_in_changes_between_members_as_percent_of_their_mean_size": null}}}, {"quantity": "shift from the substrate's own line, of a surface atom that the species has changed, in eV", "methods_and_checks": ["Plane-wave PAW DFT in VASP 6.6.1, as the difference of total energies with and without a core hole, corrected on a surface for the hole's periodic images. Each functional takes the same structure, which r²SCAN+rVV10 in our DFT code relaxed, mostly from a learned potential's proposal. Each element's binding energies are tied to one measured line, so the functionals' agreement on their size shows little, and it's their changes between members that test them. The runs have a frozen core, and on our test molecules r²SCAN's 2p shifts of Al, Si, P and S were on average 6 to 7% larger than all-electron PySCF's, by up to 0.6 eV, and some metals' were off by as large a share or more. A small shift whose initial- and final-state parts nearly cancel can be off by a larger one. A member with unlike atoms of an element gives the sort that its note names. Unless the quantity names an element, that atom can be of another element from one member to the next, as the one that binds comes first. Outside metals each face has its own zero, its vacuum level, so a change of binding energy between faces includes that of their potentials, and spectra wouldn't show it as it stands. Members can differ in their site and coverage, and their own records have the known errors."], "members": [{"member": "bare Ru(0001)", "note": "3d5/2 of surface Ru bonded to 9 Ru, and to C of the species; its sort is unchecked against measurements", "r²SCAN": -0.27, "RPBE": -0.24, "PBEsol": -0.23}, {"member": "Ru(0001), with a quarter layer of O in hcp hollows (2×2)", "note": "3d5/2 of surface Ru bonded to O and 9 Ru, and to 2 C of the species; its sort is unchecked against measurements", "r²SCAN": 0.07, "RPBE": 0.08, "PBEsol": 0.09}], "agreement": {"margin": 0.1, "all methods": {"on_each_member's_sign": {"agree": 1, "disagree": 0, "too_close_to_tell": 1}, "on_each_pair's_order": {"agree": 1, "disagree": 0}}, "RPBE against r²SCAN": {"on_each_member's_sign": {"agree": 1, "disagree": 0, "too_close_to_tell": 1}, "on_each_pair's_order": {"agree": 1, "disagree": 0}, "mean_difference": 0.02, "mean_absolute_difference_as_percent_of_the_mean_size": 11.8, "mean_absolute_difference_in_changes_between_members_as_percent_of_their_mean_size": 5.9}, "PBEsol against r²SCAN": {"on_each_member's_sign": {"agree": 1, "disagree": 0, "too_close_to_tell": 1}, "on_each_pair's_order": {"agree": 1, "disagree": 0}, "mean_difference": 0.03, "mean_absolute_difference_as_percent_of_the_mean_size": 17.6, "mean_absolute_difference_in_changes_between_members_as_percent_of_their_mean_size": 5.9}}}]}